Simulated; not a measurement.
{"formula": "Mg2NbRh3", "space_group": "P-3m1", "property": "surface energy and work function", "of": {"face": "(0 0 0 1)", "termination": "half a plane of Rh, with Mg at 0.83 Å beneath it as cut"}, "method": {"name": "r²SCAN on a slab", "program": "dft", "known_error": "In our r²SCAN tests, work functions were 0.2 eV too low on average and up to 0.7 (37 faces of 16 crystals), and five elements' mean surface energies within 21% of measurement; compounds' are untested."}, "notes": ["The surface stress is rough: in our test on one face of a metal, it went from 0.8 to 1.9 N/m with the mesh and the thickness.", "The cut leaves half of one plane on each side, and a face that ends in a whole plane can have very different values.", "The cut breaks 29.8 Mg–Rh (2.67 to 2.70 Å), 17.9 Mg–Mg (3.03 Å), 17.9 Rh–Rh (3.15 Å) and 6.0 Nb–Rh (2.70 Å) bonds per nm², for the two new faces together.", "The slab is bare and stoichiometric. A learned potential (PET-OMat) chose its cut and starting positions, from which r²SCAN relaxed it. A reconstruction may have been missed, and no other thickness was tried."], "structure": {"cell": {"a": 4.4, "c": 5.39}, "sites": [["Mg", "2d", "1/3", "2/3", 0.3465], ["Nb", "1a", 0, 0, 0], ["Rh", "1b", 0, 0, 0.5], ["Rh", "2d", "1/3", "2/3", 0.8468]], "relaxed_in": "r²SCAN", "starting_structure": "a guess, made by putting other elements into another crystal's structure, and relaxing or resizing it with learned potentials", "slab": {"atoms": 36, "thickness_A": 16.2, "surface_cell": {"a": 4.4, "b": 7.62, "gamma": 90.0}}}, "values": {"surface_energy_J_per_m2": 1.81, "work_function_eV": 3.95, "tensile_surface_stress_averaged_over_directions_N_per_m": 1.7, "outer_atoms_move_out_from_slab_middle_A": {"Rh": -0.41}}, "ground_state": {"method": "r²SCAN", "program": "dft", "energy_above_hull_meV_per_atom": 0, "magnetic_order": "none"}, "notes_on_the_results": {"notes": ["Another cut of this face gives 1.87 J/m², as the mean of its two sides."]}, "run_times": {"this_property": ["The learned potential PET-OMat, first guess at the structure, which DFT may not use (6 atoms): 10 s on 4 vCPUs (AMD EPYC).", "The learned potential PET-OMat, screening and relaxations of candidate slabs, 3 runs (at most 112 atoms): from 27 s (1 face) to 90 s (14 faces) on 16 vCPUs, summing to 2.4 min.", "r²SCAN relaxation in a fixed cell, 4 runs (cell with vacuum): from 26 s (30 atoms, 36 k-points, 5 steps) to 29 s (18 atoms, 81 k-points, 6 steps) on 16 vCPUs, summing to 1.9 min.", "r²SCAN single point, 5 runs: from 12 s (18 atoms, 169 k-points, cell with vacuum) to 1.9 min (36 atoms, 104 k-points, cell with vacuum) on 16 vCPUs, summing to 3.4 min.", "r²SCAN single point, 3 runs (6 atoms): from 22 s (13×13×13 k-mesh) to 1.9 min (2,574 k-points) on 4 vCPUs (Intel Xeon), summing to 3.8 min.", "Together these used 2.3 vCPU-hours.", "These runs were for 4 cuts of its faces together."]}}